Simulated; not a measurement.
{"molecule": "Ni(CO)4", "what": "How tetracarbonylnickel ionises, takes up an electron and breaks into ions, in the gas", "formula": "C4NiO4", "ligands": {"CO": "carbonyl"}, "about": "Each species is calculated as one molecule in vacuum, in its lowest form found. Molecules are chosen to fill series, and some have never been made.", "series": ["The ions of M(CO)4, in the gas", "The ions of Ni(CO)3L (L neutral), in the gas", "The ions of Ni(CO)ₙ, in the gas", "The ions of Ni(CO)₄₋ₙ(PF3)ₙ, in the gas", "Ions by the loss of CO from M(CO)4, in the gas", "Ions by the loss of CO from Ni(CO)3L (L neutral), in the gas", "Ions by the loss of L from Ni(CO)3L (L neutral), in the gas", "Ions by the loss of CO from Ni(CO)ₙ, in the gas"], "method": {"program": "PySCF 2.15.1, with density fitting. Our own code converges most of its orbitals, by direct minimisation, moves the atoms, and does some of its sums in a faster order.", "structures": "Relaxed in ωB97X-D3(BJ) and def2-TZVP (def2-SVP on C and H past 12 atoms), with core potentials beyond Kr, and with diffuse s and p functions for an anion. Differences of its forces gave the harmonic vibrations. Hirshfeld's charges and spins rest on spherical, spin-restricted Hartree–Fock atoms in their ground configurations, with fractional fillings.", "search": "A neutral's shapes, conformers and spins were searched with the learned potential OrbMol-v2, and then with DFT. Each ion was relaxed in its likely spins, first in def2-SVP, from the neutral's structure, from forms that the potential proposed and, with up to 8 atoms, from stretched and bent ones. It's the lowest form that any start reached, even if its bonds changed. Other isomers weren't searched for, and may lie lower. A second search for Ni(CO)4⁻ started with a neutral ligand pulled off.", "energies": "Differences of single points on those structures, with all electrons and scalar relativity (X2C), in x2c-TZVPPall with diffuse s, p and d functions (on H, x2c-TZVPall with a diffuse s). Each electronic state is the lowest found in ωB97X-D3(BJ), and the other methods start from it. Open shells are unrestricted, and so is a singlet where that was found to lower it. The main method is ωB97M-V, whose VV10 term is added after convergence, and B2GP-PLYP is a double hybrid. Each species has the spin that is lowest in ωB97M-V, unless all three other functionals put another lower. PBE0, and r²SCAN more so, tend to spread a hole or an extra electron too widely, which makes such ions too stable. An anion counts only if it holds its electron, in ωB97M-V and at its own structure, since the energy of one that doesn't depends on the basis.", "CCSD(T)": "On BHandHLYP's determinant of the same state, in x2c-QZVPPall with diffuse s to f functions (on H, x2c-TZVPPall with diffuse s and p). The empty orbitals are cut to the natural ones with fillings over about 10⁻⁴, and MP2 adds the rest. The valence is correlated, with the outer core of groups 1 to 12 and the filled d shell of groups 13 and 14. It isn't extrapolated to a complete basis.", "shared_terms": "Every method's value includes the same spin–orbit shift, from two-component X2C with Boettger's screening, in a split-valence basis, with 30% exact and 70% non-collinear Slater exchange, whose spin part is scaled where a transition metal's spin would otherwise change. In tests that scaling itself lowered a state by up to 0.14 eV (2% of an ionisation energy), and which states had it isn't recorded. The shift can also miss much of a degenerate level's lowering, which matters most in small radicals of heavy metals. Adiabatic values and thresholds are for 0 K, with the same unscaled zero-point energies. Vertical ones have none. An affinity is positive where the anion lies below the neutral.", "neutrals_whose_search_was_refined_in_PBE0-D3(BJ)_in_dft": ["Ni(CO)4", "Ni(CO)3", "CO"]}, "checks_against_measurements": ["On 24 measured vertical ionisation energies of transition metals' compounds (d⁰ and d¹⁰ halides and oxides, metallocenes and two carbonyls), ωB97M-V is off by a mean of 0.22 eV (2.3%), which passes the limit of 5% that was set beforehand, as do its trends. It had no case like this one, so this counts as unchecked.", "On 23 measured adiabatic ionisation energies of transition metals' compounds (small oxides, carbonyls, Cp compounds and three monofluorides), ωB97M-V is off by a mean of 0.22 eV (2.9%), which passes the limit of 5% that was set beforehand, as do its trends. Its mean signed error is -1.8%, and its largest is 0.68 eV. Its differences between related molecules are 16% off, and 37 of the 38 that are clearly not zero have the right sign. The other methods' mean errors are PBE0-D3(BJ) 2.4% on 23, r²SCAN-D4 2.7% on 23, B2GP-PLYP-D3(BJ) 7.1% on 23, CCSD(T) 1.7% on 14.", "On 36 measured adiabatic electron affinities of transition metals' compounds (mostly oxides and carbonyls, with only two halides), ωB97M-V is off by a mean of 0.20 eV (9.8%), which passes the limit of 12% that was set beforehand, as do its trends. Its mean signed error is -5.6%, and its largest is 0.82 eV. Its differences between related molecules are 32% off, and 71 of the 72 that are clearly not zero have the right sign. The other methods' mean errors are PBE0-D3(BJ) 9.5% on 36, r²SCAN-D4 10.7% on 36, B2GP-PLYP-D3(BJ) 18.5% on 36, CCSD(T) 4.9% on 30.", "On 14 measured vertical detachment energies (two thirds of them of metal halides' closed-shell anions), ωB97M-V is off by a mean of 0.13 eV (2.7%), but that is too few to judge. It gave no value for 1 more. Its mean signed error is -2.0%, and its largest is 0.22 eV. Its differences between related molecules are 17% off, and 5 of the 5 that are clearly not zero have the right sign. The other methods' mean errors are PBE0-D3(BJ) 11.1% on 14, r²SCAN-D4 15.0% on 14, B2GP-PLYP-D3(BJ) 5.4% on 14, CCSD(T) 1.2% on 14.", "On 16 measured thresholds of dissociative ionisation (of halomethanes, three hydrides and three carbonyls), ωB97M-V is off by a mean of 0.25 eV (2.1%), which passes the limit of 3% that was set beforehand, as do its trends. It had no case like this one, so this counts as unchecked.", "Vertical affinities and the other thresholds have no check of their own."], "check_of_the_search": "120 of these molecules, of up to 25 atoms, were drawn at random and calculated again from other starts, with twice the search. Of 63 main-group ones, 59 kept their ionisation energies and adiabatic affinity within 0.05 eV (about 0.5% of an ionisation energy), and in 1 a value changed by over 0.2 eV or only one search found the ion. Of 57 with a transition metal, 54 kept their ionisation energies and adiabatic affinity within 0.05 eV (about 0.5% of an ionisation energy), and in none a value changed by over 0.2 eV or only one search found the ion.", "check_in_a_second_code": "Psi4 1.11 repeated ωB97M-V's single points for 56 small molecules drawn at random, from its own first guess and with no search for the electronic state. Of 99 adiabatic ionisation energies and affinities, 88 agree within 0.02 eV (about 0.2% of an ionisation energy, or 1% of an affinity), and 9 differ by over 0.1 eV. In 8 of those Psi4's total energies are the higher, as they would be if it stopped in a higher state. The median difference is 0.3 meV. ", "doubts": ["Some of these results are doubtful; see the notes after them."], "ionisation": {"vertical_ionisation_energy": {"eV": {"ωB97M-V": 8.4, "PBE0-D3(BJ)": 8.58, "r²SCAN-D4": 9.11, "B2GP-PLYP-D3(BJ)": 10.58, "CCSD(T)": 8.95}, "agreement": "They agree on its sign, and span 2.18 eV (26% of ωB97M-V's).", "of_which_eV": {"spin–orbit": -0.04}}, "adiabatic_ionisation_energy": {"eV": {"ωB97M-V": 7.74, "PBE0-D3(BJ)": 8.07, "r²SCAN-D4": 8.9, "B2GP-PLYP-D3(BJ)": 10.26, "CCSD(T)": 8.59}, "agreement": "They agree on its sign, and span 2.52 eV (33% of ωB97M-V's).", "of_which_eV": {"zero-point": -0.05, "spin–orbit": 0.0}}, "the_ion's_relaxation_from_the_neutral's_structure_in_ωB97M-V_eV": -0.64, "the_orbital_that_is_emptied_in_ωB97M-V": {"percent_on": {"Ni 3d": 71, "C 2p": 12, "O 2p": 8, "C 2s": 6}, "rms_radius_Å": 1.3, "without_that_electron_it_is_a": "doublet"}}, "attachment": {"adiabatic_electron_affinity": {"eV": {"ωB97M-V": -0.07, "PBE0-D3(BJ)": 0.28, "r²SCAN-D4": 0.49, "B2GP-PLYP-D3(BJ)": -0.46, "CCSD(T)": -0.13}, "agreement": "They disagree on its sign, and span 0.95 eV (1357% of ωB97M-V's).", "of_which_eV": {"zero-point": 0.07, "spin–orbit": 0.0}}, "anion's_vertical_detachment_energy": {"eV": {"ωB97M-V": 0.74, "PBE0-D3(BJ)": 1.09, "r²SCAN-D4": 1.26, "B2GP-PLYP-D3(BJ)": 0.6, "CCSD(T)": 0.67}, "agreement": "They agree on its sign, and span 0.66 eV (89% of ωB97M-V's).", "of_which_eV": {"spin–orbit": 0.0}}, "the_extra_electron's_orbital_in_the_relaxed_anion_in_ωB97M-V": {"percent_on": {"C 2p": 60, "O 2p": 27, "beyond the free atoms' filled and partly filled shells": 9}, "rms_radius_Å": 2.4, "without_that_electron_it_is_a": "singlet"}, "notes": ["At the neutral's structure, Ni(CO)4⁻ isn't bound in these calculations, so no vertical affinity is given.", "In ωB97M-V the anion lies above the neutral and a free electron, so it's at best metastable."]}, "breaking": {"a_threshold_is": "The least energy that an electron has to bring, for two parts at rest in their lowest forms. An ion can appear later than that, since no barrier or rate of breaking is calculated, and attachment happens only at the molecule's resonances, which aren't calculated either. A negative threshold means that the step gives out energy. To break a bond into neutrals or an ion pair, an electron usually has to excite the molecule first, which can take several eV more than the energy given. Only the breaks that are listed were calculated, and another, such as one within a ligand or the loss of H2 or HX, may need less.", "breaks": [{"parts": [{"species": "Ni(CO)3", "name": "tricarbonylnickel", "spins": {"Ni(CO)3": "singlet", "Ni(CO)3⁺": "doublet", "Ni(CO)3⁻": "doublet"}, "in_ωB97M-V_eV": {"adiabatic ionisation energy": 7.57, "adiabatic electron affinity": 0.89}}, {"species": "CO", "name": "carbon monoxide", "spins": {"CO": "singlet", "CO⁺": "doublet"}, "in_ωB97M-V_eV": {"adiabatic ionisation energy": 14.21}, "notes": ["No form of CO⁻ was found that holds its electron and lies less than 1 eV above CO, in ωB97X-D3(BJ) and without zero-point energy."]}], "thresholds": [{"bond dissociation energy at 0 K": "Ni(CO)4 → Ni(CO)3 + CO", "eV": {"ωB97M-V": 0.97, "PBE0-D3(BJ)": 1.14, "r²SCAN-D4": 1.39, "B2GP-PLYP-D3(BJ)": 1.66, "CCSD(T)": 1.31}, "agreement": "They agree on its sign, and span 0.69 eV (71% of ωB97M-V's).", "of_which_eV": {"zero-point": -0.09, "spin–orbit": 0.0}}, {"dissociative ionisation": "e⁻ + Ni(CO)4 → Ni(CO)3⁺ + CO + 2 e⁻", "eV": {"ωB97M-V": 8.54, "PBE0-D3(BJ)": 8.99, "r²SCAN-D4": 10.04, "B2GP-PLYP-D3(BJ)": 11.23, "CCSD(T)": 9.5}, "agreement": "They agree on its sign, and span 2.69 eV (31% of ωB97M-V's).", "of_which_eV": {"zero-point": -0.11, "spin–orbit": 0.0}, "dissociation_energy_of_Ni(CO)4⁺_into_these_in_ωB97M-V_eV": 0.8}, {"dissociative ionisation": "e⁻ + Ni(CO)4 → Ni(CO)3 + CO⁺ + 2 e⁻", "eV": {"ωB97M-V": 15.19, "PBE0-D3(BJ)": 15.11, "r²SCAN-D4": 15.23, "B2GP-PLYP-D3(BJ)": 15.69, "CCSD(T)": 15.3}, "agreement": "They agree on its sign, and span 0.58 eV (4% of ωB97M-V's).", "of_which_eV": {"zero-point": -0.08, "spin–orbit": 0.0}, "dissociation_energy_of_Ni(CO)4⁺_into_these_in_ωB97M-V_eV": 7.44}, {"dissociative attachment": "e⁻ + Ni(CO)4 → Ni(CO)3⁻ + CO", "eV": {"ωB97M-V": 0.09, "PBE0-D3(BJ)": -0.07, "r²SCAN-D4": -0.08, "B2GP-PLYP-D3(BJ)": 0.78, "CCSD(T)": 0.24}, "agreement": "They disagree on its sign, and span 0.86 eV (956% of ωB97M-V's).", "of_which_eV": {"zero-point": -0.1, "spin–orbit": 0.0}, "dissociation_energy_of_Ni(CO)4⁻_into_these_in_ωB97M-V_eV": 0.01}, {"ion pair": "e⁻ + Ni(CO)4 → Ni(CO)3⁻ + CO⁺ + e⁻", "eV": {"ωB97M-V": 14.3, "PBE0-D3(BJ)": 13.91, "r²SCAN-D4": 13.75, "B2GP-PLYP-D3(BJ)": 14.81, "CCSD(T)": 14.24}, "agreement": "They agree on its sign, and span 1.06 eV (7% of ωB97M-V's).", "of_which_eV": {"zero-point": -0.09, "spin–orbit": 0.0}}]}], "notes": ["In ωB97M-V the lowest dissociative ionisation here is e⁻ + Ni(CO)4 → Ni(CO)3⁺ + CO + 2 e⁻, at 8.54 eV. It's the lowest in the other methods too."]}, "structures": [{"species": "Ni(CO)4", "spin": "singlet", "in_ωB97X-D3(BJ)": {"parts": [{"part": "Ni", "count": 1, "Hirshfeld_charge_e": -0.06}, {"part": "CO", "count": 4, "distances_Å": {"Ni–C": 1.836}, "Hirshfeld_charge_e": 0.01}], "angles_degrees": {"C–Ni–C": [109, 110]}, "zero_point_energy_eV": 0.867, "atoms_Å": "Ni 0.000 0.000 0.000; C -0.248 -1.306 -1.267; O -0.400 -2.110 -2.051; C -1.617 0.770 0.409; O -2.615 1.244 0.661; C 0.725 -0.744 1.514; O 1.174 -1.202 2.449; C 1.142 1.278 -0.659; O 1.849 2.065 -1.066"}}, {"species": "Ni(CO)4⁺", "spin": "doublet", "⟨S²⟩_in_ωB97M-V": 0.76, "starts_relaxed": {"by the learned potential": 18, "by DFT": 2}, "in_ωB97X-D3(BJ)": {"parts": [{"part": "Ni", "count": 1, "Hirshfeld_charge_e": 0.17, "Hirshfeld_spin": 0.9}, {"part": "CO", "count": 4, "distances_Å": {"Ni–C": 1.985}, "Hirshfeld_charge_e": 0.21, "Hirshfeld_spin": 0.03}], "angles_degrees": {"C–Ni–C": [100, 101, 129, 130]}, "zero_point_energy_eV": 0.818, "atoms_Å": "Ni 0.000 0.000 0.000; C -0.453 -1.560 -1.141; O -0.670 -2.414 -1.829; C -1.767 0.898 0.101; O -2.764 1.388 0.223; C 1.034 -0.895 1.438; O 1.566 -1.385 2.290; C 1.173 1.555 -0.382; O 1.842 2.407 -0.657"}}, {"species": "Ni(CO)4⁻", "spin": "doublet", "⟨S²⟩_in_ωB97M-V": 0.77, "starts_relaxed": {"by the learned potential": 18, "by DFT": 2}, "in_ωB97X-D3(BJ)": {"parts": [{"part": "Ni", "count": 1, "Hirshfeld_charge_e": -0.15, "Hirshfeld_spin": 0.04}, {"part": "CO", "count": 1, "distances_Å": {"Ni–C": 1.79}, "Hirshfeld_charge_e": -0.17, "Hirshfeld_spin": 0.14}, {"part": "CO", "count": 1, "distances_Å": {"Ni–C": 2.117}, "Hirshfeld_charge_e": -0.33, "Hirshfeld_spin": 0.52}, {"part": "CO", "count": 2, "distances_Å": {"Ni–C": 1.779}, "Hirshfeld_charge_e": -0.18, "Hirshfeld_spin": 0.15}], "angles_degrees": {"C–Ni–C": [97, 107, 117]}, "zero_point_energy_eV": 0.797, "atoms_Å": "Ni 0.000 0.000 0.000; C -0.121 -0.771 -1.611; O -0.189 -1.271 -2.646; C -1.801 1.075 0.291; O -2.086 1.710 1.235; C -0.145 -1.076 1.409; O -0.300 -1.737 2.341; C 1.116 1.378 0.140; O 1.783 2.313 0.245"}}], "notes_on_the_results": {"doubts": ["ωB97M-V's adiabatic ionisation energy is 0.58 eV (7%) below the measured value that our check had for this molecule. CCSD(T) is within 0.27 eV of it.", "ωB97M-V is 0.96 eV from CCSD(T) for e⁻ + Ni(CO)4 → Ni(CO)3⁺ + CO + 2 e⁻ (and over 0.35 eV for the vertical ionisation energy and the adiabatic ionisation energy), so the main value is unsure.", "CCSD(T) is unsure, since its triples move it by 1.55 eV for e⁻ + Ni(CO)4 → Ni(CO)3⁺ + CO + 2 e⁻ (and over 0.6 eV for the vertical ionisation energy and the adiabatic ionisation energy).", "The double hybrid lies 1.47 eV outside the other functionals' range for the vertical ionisation energy (and over 0.6 eV for the adiabatic ionisation energy and 2 thresholds). Either side may be wrong, as where one determinant describes a species badly.", "In the reference determinant of B2GP-PLYP-D3(BJ), Ni(CO)4⁻ is a mixture of spins (⟨S²⟩ is 0.96, against 0.75 for a pure doublet), which makes B2GP-PLYP-D3(BJ) less sure.", "In the reference determinant of B2GP-PLYP-D3(BJ), Ni(CO)3⁻ is a mixture of spins (⟨S²⟩ is 0.99, against 0.75 for a pure doublet), which makes B2GP-PLYP-D3(BJ) less sure."]}, "run_times": ["ωB97X-D3(BJ) relaxations of a neutral species, with its vibrations, and its single points in four functionals and with spin–orbit coupling, and its ions at that structure, its Hartree–Fock orbitals and its dipole in small fields, in PySCF, 2 runs (7 to 9 atoms): 522 to 1,003 s each on 8 vCPUs (AMD EPYC).", "CCSD(T) in a quadruple-zeta basis, in PySCF, 11 runs (7 to 9 atoms): 307 to 12,313 s each on 32 vCPUs (AMD EPYC).", "search over the ions' shapes, conformers and spins, with the learned potential OrbMol-v2, 2 runs (7 to 9 atoms): 24 to 32 s each on 4 vCPUs (AMD EPYC).", "ωB97X-D3(BJ) relaxations of a cation, with its vibrations, and its single points in four functionals and with spin–orbit coupling, in PySCF, 2 runs (7 to 9 atoms): 1,022 to 1,045 s each on 8 vCPUs (AMD EPYC).", "ωB97X-D3(BJ) relaxations of an anion, with its vibrations, and its single points in four functionals and with spin–orbit coupling, in PySCF, 2 runs (7 to 9 atoms): 696 to 1,045 s each on 8 vCPUs (AMD EPYC, Intel Xeon).", "ωB97X-D3(BJ) relaxations of an anion, in PySCF (9 atoms): 353 s on 16 vCPUs (AMD EPYC).", "ωB97X-D3(BJ) relaxations of a neutral species, with its vibrations, and its single points in four functionals and with spin–orbit coupling, and its ions at that structure, its Hartree–Fock orbitals and its dipole in small fields, in PySCF (2 atoms): 21 s on 4 vCPUs (AMD EPYC).", "CCSD(T) in a quadruple-zeta basis, in PySCF, 2 runs (2 atoms): 7 to 11 s each on 4 vCPUs (AMD EPYC).", "ωB97X-D3(BJ) relaxations of a cation, with its vibrations, and its single points in four functionals and with spin–orbit coupling, in PySCF (2 atoms): 26 s on 4 vCPUs (AMD EPYC).", "ωB97X-D3(BJ) relaxations of an anion, in PySCF (2 atoms): 14 s on 4 vCPUs (AMD EPYC)."]}